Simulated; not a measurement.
{"formula": "Ag3AuIn2", "space_group": "Cmmm", "property": "Mössbauer parameters", "of": {"nucleus": "197Au"}, "method": {"name": "r²SCAN", "program": "dft", "known_error": "Those of linear gold(I) were 11 to 38% too small, and those of square-planar gold(III) up to 1.9 mm/s off, most of all where the measured one is near zero."}, "notes": ["Spin–orbit coupling is left out, which can move the gradients at and beside Au and In. In our tests it moved some heavy elements' by next to nothing, and Bi's in Bi₂Se₃ by over half."], "structure": {"cell": {"a": 4.166, "b": 12.746, "c": 4.292}, "sites": [["Ag", "2a", 0, 0, 0], ["Ag", "4i", 0, 0.3327, 0], ["Au", "2c", 0.5, 0, 0.5], ["In", "4j", 0, 0.1582, 0.5]], "relaxed_in": "r²SCAN", "starting_structure": "a calculated one from the Alexandria database"}, "values": {"sites": {"Au": {"isomer_shift_mm_per_s": null, "quadrupole_splitting_mm_per_s": -0.42, "Vzz_1e21_V_per_m2": -3.86, "asymmetry": 0.42, "Vzz_axis": "along c"}}}, "ground_state": {"method": "r²SCAN", "program": "dft", "energy_above_hull_meV_per_atom": 82, "magnetic_order": "none"}, "notes_on_the_results": {"notes": ["The parameters are for atoms at rest. Velocities are for the γ ray of 77.3 keV. The splitting has the sign of eQVzz, for the ground level's tabulated quadrupole moment Q of +547 mb (Stone, IAEA, INDC(NDS)-0833, 2021).", "At Au the isomer shift comes out as +1.73 mm/s.", "At Au, a coarser mesh of k-points changes the quadrupole splitting by 0.05 mm/s.", "By Löwdin's projections in the DFT code, Au's d orbitals hold 9.72 electrons, and dxy + dx²−y² − (dxz + dyz)/2 − dz² is −0.06, with z along the axis of Vzz. These counts move charge from anions to cations, so they compare only between sites with like neighbours, and to about 0.03 electron. A positive imbalance makes Vzz more positive, but uneven p orbitals, which aren't counted, often outweigh it.", "The isomer shift is against a source in Pt, from the density at the nucleus by a straight line that is fitted to the measured shifts of 12 sites. It misses those by nearly a fifth of their range, so the shift isn't given as a value."]}, "run_times": {"this_property": ["r²SCAN single point with electric field gradients (6 atoms, 3,600 k-points): 43 s on 4 vCPUs (Intel Xeon).", "r²SCAN single point with electric field gradients on a coarser k-mesh as a check (6 atoms, 1,728 k-points): 30 s on 4 vCPUs (Intel Xeon).", "r²SCAN single point (6 atoms, 768 k-points): 30 s on 4 vCPUs (AMD EPYC).", "Together these used 6.9 vCPU-minutes."]}}